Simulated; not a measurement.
{"formula": "Hf4CuAlN2", "space_group": "P-6m2", "property": "plasma frequency and Fermi velocity", "method": {"name": "r²SCAN", "program": "The DFT code and BoltzTraP2 26.3.1", "known_error": "In our tests on 28 metals, its plasma frequencies missed the measured ones by 13% in the median and were mostly too high, most of all in the magnets Fe and FeSn, at 1.7 and 2.6 times the measured."}, "notes": ["BoltzTraP2 interpolated the bands from 340 irreducible k-points. The sums over the Fermi surface are at 300 K, without spin–orbit coupling. The plasma frequency is Drude's, unscreened. All electrons are taken to have one mean free path λ, which isn't calculated. Correlations that make electrons heavier are left out."], "values": {"plasma_frequency_eV": 3.47, "rms_fermi_velocity_1e5_m_per_s": 4.29, "resistivity_times_mean_free_path_1e-16_ohm_m2": 19.9, "lowest_plasma_frequency_eV": 2.02, "highest_plasma_frequency_eV": 4.0, "resistivity_times_mean_free_path_along_best_axis_1e-16_ohm_m2": 14.9, "resistivity_times_mean_free_path_along_worst_axis_1e-16_ohm_m2": 58.5}, "structure": {"cell": {"a": 3.192, "c": 13.839}, "sites": [["Hf", "2g", 0, 0, 0.335], ["Hf", "2h", "1/3", "2/3", 0.1504], ["Cu", "1a", 0, 0, 0], ["Al", "1d", "1/3", "2/3", 0.5], ["N", "2i", "2/3", "1/3", 0.2414]], "relaxed_in": "r²SCAN", "starting_structure": "a calculated one from the Open Quantum Materials Database"}, "ground_state": {"method": "r²SCAN", "program": "dft", "energy_above_hull_meV_per_atom": 124, "magnetic_order": "none"}, "notes_on_the_results": {"notes": ["The plasma frequency is 4.00 eV in the ab plane and 2.02 along c, with a root mean square of 3.47. On their own k-mesh, these sums have 0.38 states per eV and atom at the Fermi level.", "The resistivity times λ is 14.9 × 10⁻¹⁶ Ω m² in the ab plane and 58.5 along c, with a harmonic mean of 19.9."]}, "run_times": {"this_property": ["r²SCAN single point with band energies, 2 runs (8 atoms, 432 k-points): 35 s (bands at 81 k-points) and 47 s (bands at 144 k-points) on 4 vCPUs (Intel Xeon).", "r²SCAN single point with band energies, 3 runs (8 atoms, 432 k-points): from 13 s (bands at 320 k-points) to 35 s (bands at 340 k-points) on 16 vCPUs, summing to 80 s.", "BoltzTraP2, band interpolation and Boltzmann transport, 3 runs (8 atoms, 5 bands): from 5 s (340 irreducible k-points) to 6 s (144 irreducible k-points) on 4 vCPUs (AMD EPYC), summing to 17 s.", "Together these used 28 vCPU-minutes."]}}